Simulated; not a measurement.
{"formula": "La2Pd2SbP", "space_group": "P-6m2", "property": "orbital make-up of the electronic states", "method": {"name": "r²SCAN, with Löwdin's projections of the states", "program": "our DFT code", "known_error": "In our tests on 61 crystals, our DFT code and VASP agreed within 0.05 eV on a centre and 1 point on a share nine times in ten, but another choice of orbitals often changes a share by 10 to 60% of itself, and typically moves a centre by 0.1 eV, or by 0.3 for an early metal's d and 0.7 for a metal's p."}, "notes": ["Our DFT code projects the states on free atoms' orbitals, made orthogonal by Löwdin's method, and our own script averages over energy, so counts and shares are approximate.", "A shell's centre is the mean energy of the middle 80% of its filled states, over all its element's atoms, and its marks are the means around their 10% and 90% points. Its count includes its share of the bonds, so a formally empty shell has one too.", "Energies are from the Fermi level, and states are counted down to −12 eV, or −17 for La 5d, Sb 5s, Sb 5p and P 3p. A shell may have gaps between its marks, so its centre is a mean and needn't be a level. Weight in a distant band can pull a mark far out, and the centre too.", "Densities of states are of both spins, and are converged to about 5%, except beside narrow peaks and in dips. Those at the Fermi level are averaged over about 0.1 eV, so beside a steep edge they take in its tail.", "The rest of the states lies in shells that aren't named, such as most elements' outer s, or in no orbital, as between the atoms. Most metals' empty p shells aren't projected on, so their neighbours' counts and shares take in part of that weight.", "The d shell of La is wide enough to take in part of the neighbours' states, so its weight in the filled states and at the Fermi level can be too high.", "The f shell of La is empty in the free atom, so its count is mixed in from other states, and its weight in the filled states and at the Fermi level depends much on the projection.", "These states are calculated without spin–orbit coupling, which would split Sb 5p."], "values": {"filled_shells": {"La 5d": {"electrons_per_atom": 1.9, "centre_eV": -3.15, "lower_mark_eV": null, "upper_mark_eV": -1.1}, "La 4f": {"electrons_per_atom": 0.2, "centre_eV": -2.3, "lower_mark_eV": -5.0, "upper_mark_eV": -0.8}, "Pd 4d": {"electrons_per_atom": 9.3, "centre_eV": -3.65, "lower_mark_eV": -5.0, "upper_mark_eV": -2.1}, "Sb 5s": {"electrons_per_atom": 1.4, "centre_eV": -10.18, "lower_mark_eV": -10.5, "upper_mark_eV": -6.9}, "Sb 5p": {"electrons_per_atom": 3.7, "centre_eV": -3.18, "lower_mark_eV": -5.2, "upper_mark_eV": -1.2}, "P 3p": {"electrons_per_atom": 3.8, "centre_eV": -3.44, "lower_mark_eV": -5.3, "upper_mark_eV": -1.5}}, "states_at_the_fermi_level_per_eV_per_atom": 0.28, "mean_states_per_eV_per_atom_in_ranges_from_the_fermi_level": {"−1.5 to 0 eV": 0.34, "−0.3 to 0 eV": 0.1, "0 to 0.3 eV": 0.9, "0 to 1.5 eV": 0.68}, "shares_at_the_fermi_level_percent": {"La 5d": 65, "Pd 4d": 7, "P 3p": 6, "La 4f": 5, "Sb 5p": 5, "the rest": 12}, "states_at_the_fermi_level_per_eV_per_atom_of_its_element": {"La 5d": 0.55, "La 4f": 0.041, "Pd 4d": 0.063, "Sb 5s": 0.002, "Sb 5p": 0.082, "P 3p": 0.095}}, "structure": {"cell": {"a": 4.467, "c": 8.14}, "sites": [["La", "2g", 0, 0, 0.236], ["Pd", "1c", "1/3", "2/3", 0], ["Pd", "1f", "2/3", "1/3", 0.5], ["Sb", "1d", "1/3", "2/3", 0.5], ["P", "1e", "2/3", "1/3", 0]], "relaxed_in": "r²SCAN", "starting_structure": "a calculated one from the Open Quantum Materials Database"}, "ground_state": {"method": "r²SCAN", "program": "our DFT code", "energy_above_hull_meV_per_atom": 48, "magnetic_order": "none"}, "notes_on_the_results": {"notes": ["Part of La 5d lies far down, among the s bands, which pull its lower mark down to −7.8 eV, so that isn't given as a value.", "Within 1.5 eV of the Fermi level the density of states, per eV and atom and averaged over about 0.1 eV, is highest (2.03) at the upper end of that range. Within 1.5 eV of the Fermi level it is lowest (0.080) at −0.20 eV."]}, "run_times": {"this_property": ["Our DFT code, r²SCAN single point with density of states (6 atoms, 405 k-points, 2,312-point k-mesh for the density of states): 55 s on 4 vCPUs (AMD EPYC)."]}}